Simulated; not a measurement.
{"formula": "V5W4Al", "space_group": "P4/mmm", "property": "optical response and colour of a metal", "method": {"name": "r²SCAN", "program": "dft", "known_error": "In our tests on 21 metals, its reflectance near 633 nm missed the measured one by 4 percentage points in the median, but by 19 to 28 in copper, TiN and AuAl₂, and in an earlier test by 38 in VN."}, "notes": ["The spectrum is that of independent particles, without local fields or spin–orbit coupling. The free electrons' damping isn't calculated, but taken as 0.1 eV. The transitions between bands are smeared by 0.1 eV, and their lifetimes, which would smooth peaks and dips, are left out.", "A reflectance is a flat surface's at normal incidence, and the colour is that of its mirror reflection in daylight. They and ε are means over polarisations. The film is free-standing and has that mean ε, and the sunlight is AM1.5G. The sphere is far smaller than the wavelength, and a value for a range is a mean over photon energy.", "These are the figures of the magnetic order that is given, and can change much with that order. The plasma energy and colour can be far off if the moments are false.", "The lowest plasmon is taken as the first energy at which ε₁ rises through zero with an ε₂ under 2, or under 5 if that zero is sharp. The strongest peak of energy loss can lie far higher. Over 8 eV ε₁ often grazes zero, so the plasmon can be many eV wide, and another zero could have counted. Its energy hasn't been tested against measurement."], "caution": "The crystal's structure or ground state is in some doubt; see the notes after the results.", "values": {"unscreened_plasma_energy_of_free_electrons_eV": 3.83, "least_unscreened_plasma_energy_over_polarisations_eV": 1.79, "polarisation_of_plasmon_and_onset": "across c", "lowest_plasmon_eV": 23.23, "interband_onset_eV": null, "reflectance_percent": {"450 nm": 53, "550 nm": 55, "633 nm": 58, "650 nm": 59}, "permittivity_at_633_nm": {"ε1": -2.5, "ε2": 24}, "interband_ε2": {"0.5 eV": 114, "0.75 eV": 88, "1 eV": 54, "1.25 eV": 47, "1.5 eV": 34, "2 eV": 23, "3 eV": 20, "5 eV": 19}, "plasmonic_quality_−ε1/ε2_at_633_nm": 0.1, "colour_CIELAB": {"L*": 79, "a*": 1, "b*": 2, "C*": 3}, "sunlight_absorbed_by_an_opaque_piece_percent": 37, "daylight_through_a_10_nm_film_percent": 19, "width_of_hyperbolic_range_eV": 0.0, "absorption_of_a_small_sphere_in_water_um2_per_um3": {"400 to 700 nm": 11, "700 to 1350 nm": 3.7}, "mean_interband_ε2_from_800_to_2500_nm": 64}, "structure": {"cell": {"a": 3.101, "c": 15.024}, "sites": [["V", "1a", 0, 0, 0], ["V", "2g", 0, 0, 0.2017], ["V", "2g", 0, 0, 0.3983], ["W", "2h", 0.5, 0.5, 0.1014], ["W", "2h", 0.5, 0.5, 0.3051], ["Al", "1d", 0.5, 0.5, 0.5]], "relaxed_in": "r²SCAN", "starting_structure": "a calculated one from the Alexandria database"}, "ground_state": {"method": "r²SCAN", "program": "dft", "energy_above_hull_meV_per_atom": 51, "magnetic_order": "antiferromagnetic"}, "notes_on_the_results": {"notes": ["The free electrons' plasma energy is 3.83 eV (4.5 across c and 1.8 along c). The plasmon is given for light polarised across c, where the crystal conducts best. That polarisation's ε₁ first rises through zero at 1.06 eV, but with an ε₂ of 45 that is too damped to count as a plasmon. The lowest zero that is sharp, or has little loss, is the plasmon at 23.23 eV.", "For light polarised across c, the ε₂ of the transitions between bands is already over 1 at 0.3 eV, the lowest energy that is looked at, so no onset is given. A clear window, in which it stays under 1 just above the plasmon, is looked for only where the plasmon lies under 5 eV.", "At 633 nm, depending on the polarisation, it reflects 56% across c and 63% along c, a contrast of 7 points.", "The absorption of a small sphere of it in water has no strong, clear peak between 0.5 and 5 eV, but rises to 28 μm² per μm³ by 5 eV. The sphere's plasmon needs ε₁ near −3.5 and a small ε₂.", "From 2.00 eV to 2.50 eV, ε₁ is negative for one polarisation and positive for another, and that is the widest of several such stretches. But to count as hyperbolic it has to be larger in size than ε₂ in both, and no such range is 0.05 eV wide. Within that stretch it comes nearest at 2.18 eV, where ε is 3.2 + 23i across c and −3.0 + 22i along c.", "The remaining notes are on the crystal's structure and ground state.", "DFT often gives a metal weak moments that the real one lacks, so this one's may not be real."]}, "run_times": {"this_property": ["r²SCAN single point with independent-particle optics (10 atoms, 676 k-points, 338-point k-mesh for the optics, 153 bands, k·p interpolation between the k-points, spin-polarised): 95 s on 16 vCPUs (AMD EPYC)."]}}